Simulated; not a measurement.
{"material": "amorphous Ca₀.₉B₀.₁O₁.₀₅ on GaN", "family": "amorphous insulators on GaN and silicon carbide", "design": {"channel": "GaN", "host": "Ca", "guest": "B", "share": 0.1, "nitrogen": 0}, "what": "one periodic stack of amorphous Ca₀.₉B₀.₁O₁.₀₅ and GaN(0001), with two interfaces", "formula": "Ca53Ga120B6H18N120O71", "method": "Quenched from the melt with the learned potential PET-MAD, and partly relaxed in r²SCAN with the channel's inner planes held. The barriers use this stack's line-up, HSE06 edges for the channel, and dielectric-dependent PBE0 edges for the vibrating glass. The channel is two mirrored halves, whose backs are capped with hydrogen and face each other across a gap.", "check_against_measurements": {"summary": "Barriers for holes were compared with 18 photoemission values from three groups, mostly of simple oxides on GaN. A change of insulator within one group's values was 0.63 eV off, against 1.03 eV for predicting no change, but among the metal oxides alone it was hardly better than predicting no change. Barriers for electrons failed the same check (1.6 eV off, no better than no change), and oxynitrides, the interface's own dipole and the other properties are unchecked.", "properties": {"barrier for holes": {"bar": "missed, with an error in a change of 0.63 eV, where 0.5 was allowed and predicting no change gives 1.03", "least_change_taken_as_resolved": "0.65 eV"}}, "failed": {"barrier for electrons": "an error in a change of 1.63 eV, against a bar of 0.50 and 1.60 for predicting no change"}}, "known_limit": "Against 12 measured cases on GaN and SiC, ten of this method's conduction edges were within about 0.8 eV, as often high as low. MgO's was about 3 eV too low, and that of an oxide of Al and Ti 1.5 eV too high. So a change in the barrier for electrons between insulators was no better than predicting none.", "caveats": ["By our own rule, a cell is partly crystallised if its cations' strongest Bragg peak is over half a perfect crystal's. Glassy ones have 0.15 to 0.4 of it, and some lie between.", "The hybrid's gaps of these glasses can miss those of real films by about 2 eV either way. Silica's is 9.9 eV against a measured 8.9 (Afanas'ev and Stesmans, 2000), and MgO's barriers on GaN are 2.3 eV for holes and 0.1 for electrons, against a measured 1.2 and 2.8 (Supardan and colleagues, 2019)."], "quench_ps": 13.8, "partly_crystallised": false, "strongest_bragg_peak_of_the_cations": 0.29, "barriers_ev": {"electrons": 1.683, "holes": 0.359}, "r2scan_gap_at_one_k_point_ev": 1.675, "largest_force_left_ev_angstrom": 0.116, "structure_from_learned_potential": {"lattice_angstrom": [[9.567, 5.524, 0.0], [-9.567, 5.524, 0.0], [0.0, 0.0, 51.791]], "sites_fractional": [["Ga", 0.0011, 0.5002, 0.5352], ["Ga", 0.1729, 0.8438, 0.5433], ["Ga", 0.9894, 0.9889, 0.5446], ["Ga", 0.1764, 0.3297, 0.5443], ["Ga", 0.3206, 0.6565, 0.543], ["Ga", 0.3299, 0.1585, 0.5336], ["Ga", 0.5039, 0.5073, 0.544], ["Ga", 0.6664, 0.8327, 0.5346], ["Ga", 0.5092, 0.9972, 0.5439], ["Ga", 0.6599, 0.3262, 0.5432], ["Ga", 0.8454, 0.6606, 0.5449], ["Ga", 0.8388, 0.1751, 0.5434], ["N", 0.1644, 0.6728, 0.5287], ["N", 0.3452, 0.9994, 0.5281], ["N", 0.1586, 0.1554, 0.5295], ["N", 0.3352, 0.4986, 0.5298], ["N", 0.493, 0.8229, 0.5293], ["N", 0.4959, 0.3345, 0.5296], ["N", 0.6767, 0.6673, 0.5307], ["N", 0.8325, 0.0043, 0.5294], ["N", 0.6694, 0.1661, 0.5297], ["N", 0.8276, 0.4901, 0.5288], ["N", 0.0003, 0.8316, 0.5301], ["N", 0.0116, 0.336, 0.5295], ["Ga", 0.168, 0.6692, 0.491], ["Ga", 0.3348, 0.9975, 0.4907], ["Ga", 0.1632, 0.1654, 0.4914], ["Ga", 0.3335, 0.4997, 0.4924], ["Ga", 0.497, 0.8322, 0.4912], ["Ga", 0.5016, 0.3356, 0.4913], ["Ga", 0.6682, 0.6645, 0.4917], ["Ga", 0.8355, 0.0027, 0.4913], ["Ga", 0.6669, 0.1665, 0.4923], ["Ga", 0.8311, 0.499, 0.4911], ["Ga", 0.0, 0.8332, 0.4926], ["Ga", 0.0016, 0.3321, 0.4914], ["N", 0.0, 0.5, 0.4792], ["N", 0.1667, 0.8333, 0.4792], ["N", 0.0, 0.0, 0.4792], ["N", 0.1667, 0.3333, 0.4792], ["N", 0.3333, 0.6667, 0.4792], ["N", 0.3333, 0.1667, 0.4792], ["N", 0.5, 0.5, 0.4792], ["N", 0.6667, 0.8333, 0.4792], ["N", 0.5, 0.0, 0.4792], ["N", 0.6667, 0.3333, 0.4792], ["N", 0.8333, 0.6667, 0.4792], ["N", 0.8333, 0.1667, 0.4792], ["Ga", 0.0, 0.5, 0.4415], ["Ga", 0.1667, 0.8333, 0.4415], ["Ga", 0.0, 0.0, 0.4415], ["Ga", 0.1667, 0.3333, 0.4415], ["Ga", 0.3333, 0.6667, 0.4415], ["Ga", 0.3333, 0.1667, 0.4415], ["Ga", 0.5, 0.5, 0.4415], ["Ga", 0.6667, 0.8333, 0.4415], ["Ga", 0.5, 0.0, 0.4415], ["Ga", 0.6667, 0.3333, 0.4415], ["Ga", 0.8333, 0.6667, 0.4415], ["Ga", 0.8333, 0.1667, 0.4415], ["N", 0.1667, 0.6667, 0.4291], ["N", 0.3333, 1.0, 0.4291], ["N", 0.1667, 0.1667, 0.4291], ["N", 0.3333, 0.5, 0.4291], ["N", 0.5, 0.8333, 0.4291], ["N", 0.5, 0.3333, 0.4291], ["N", 0.6667, 0.6667, 0.4291], ["N", 0.8333, 1.0, 0.4291], ["N", 0.6667, 0.1667, 0.4291], ["N", 0.8333, 0.5, 0.4291], ["N", 0.0, 0.8333, 0.4291], ["N", 1.0, 0.3333, 0.4291], ["Ga", 0.1667, 0.6667, 0.3913], ["Ga", 0.3333, 1.0, 0.3913], ["Ga", 0.1667, 0.1667, 0.3913], ["Ga", 0.3333, 0.5, 0.3913], ["Ga", 0.5, 0.8333, 0.3913], ["Ga", 0.5, 0.3333, 0.3913], ["Ga", 0.6667, 0.6667, 0.3913], ["Ga", 0.8333, 1.0, 0.3913], ["Ga", 0.6667, 0.1667, 0.3913], ["Ga", 0.8333, 0.5, 0.3913], ["Ga", 0.0, 0.8333, 0.3913], ["Ga", 1.0, 0.3333, 0.3913], ["N", 0.0, 0.5, 0.3789], ["N", 0.1667, 0.8333, 0.3789], ["N", 0.0, 0.0, 0.3789], ["N", 0.1667, 0.3333, 0.3789], ["N", 0.3333, 0.6667, 0.3789], ["N", 0.3333, 0.1667, 0.3789], ["N", 0.5, 0.5, 0.3789], ["N", 0.6667, 0.8333, 0.3789], ["N", 0.5, 0.0, 0.3789], ["N", 0.6667, 0.3333, 0.3789], ["N", 0.8333, 0.6667, 0.3789], ["N", 0.8333, 0.1667, 0.3789], ["Ga", 0.0, 0.5, 0.3412], ["Ga", 0.1667, 0.8333, 0.3412], ["Ga", 0.0, 0.0, 0.3412], ["Ga", 0.1667, 0.3333, 0.3412], ["Ga", 0.3333, 0.6667, 0.3412], ["Ga", 0.3333, 0.1667, 0.3412], ["Ga", 0.5, 0.5, 0.3412], ["Ga", 0.6667, 0.8333, 0.3412], ["Ga", 0.5, 0.0, 0.3412], ["Ga", 0.6667, 0.3333, 0.3412], ["Ga", 0.8333, 0.6667, 0.3412], ["Ga", 0.8333, 0.1667, 0.3412], ["N", 0.1667, 0.6667, 0.3288], ["N", 0.3333, 1.0, 0.3288], ["N", 0.1667, 0.1667, 0.3288], ["N", 0.3333, 0.5, 0.3288], ["N", 0.5, 0.8333, 0.3288], ["N", 0.5, 0.3333, 0.3288], ["N", 0.6667, 0.6667, 0.3288], ["N", 0.8333, 1.0, 0.3288], ["N", 0.6667, 0.1667, 0.3288], ["N", 0.8333, 0.5, 0.3288], ["N", 0.0, 0.8333, 0.3288], ["N", 1.0, 0.3333, 0.3288], ["H", 0.3333, 1.0, 0.3091], ["H", 0.1667, 0.1667, 0.3091], ["H", 0.3333, 0.5, 0.3091], ["H", 0.5, 0.8333, 0.3091], ["H", 0.6667, 0.6667, 0.3091], ["H", 0.6667, 0.1667, 0.3091], ["H", 0.8333, 0.5, 0.3091], ["H", 0.0, 0.8333, 0.3091], ["H", 1.0, 0.3333, 0.3091], ["Ga", 0.0074, 0.5006, 0.0078], ["Ga", 0.1727, 0.8349, 0.9987], ["Ga", 0.0018, 0.9975, 0.9966], ["Ga", 0.1802, 0.3351, 0.9987], ["Ga", 0.3405, 0.665, 0.9994], ["Ga", 0.3352, 0.1658, 0.0065], ["Ga", 0.5069, 0.5031, 0.9979], ["Ga", 0.6699, 0.8357, 0.0066], ["Ga", 0.5079, 0.0009, 0.999], ["Ga", 0.6662, 0.3286, 0.9988], ["Ga", 0.8436, 0.6693, 0.9971], ["Ga", 0.8409, 0.1749, 0.997], ["N", 0.174, 0.6691, 0.0129], ["N", 0.3403, 0.0007, 0.0126], ["N", 0.1653, 0.1615, 0.0126], ["N", 0.3419, 0.5003, 0.0128], ["N", 0.5023, 0.8334, 0.0137], ["N", 0.5035, 0.335, 0.0123], ["N", 0.6764, 0.6695, 0.0117], ["N", 0.8386, 0.0058, 0.0111], ["N", 0.6742, 0.1683, 0.0122], ["N", 0.8362, 0.4992, 0.0116], ["N", 0.0048, 0.8345, 0.0115], ["N", 0.0101, 0.3335, 0.0124], ["Ga", 0.1698, 0.6693, 0.0508], ["Ga", 0.3343, 0.9986, 0.0506], ["Ga", 0.1647, 0.1657, 0.0504], ["Ga", 0.3345, 0.4999, 0.0497], ["Ga", 0.4989, 0.8334, 0.051], ["Ga", 0.5018, 0.3353, 0.0504], ["Ga", 0.6678, 0.6652, 0.0502], ["Ga", 0.8362, 0.003, 0.0499], ["Ga", 0.6679, 0.1667, 0.0495], ["Ga", 0.8317, 0.5001, 0.0503], ["Ga", 0.0005, 0.8338, 0.0491], ["Ga", 0.001, 0.3308, 0.0506], ["N", 0.0, 0.5, 0.0625], ["N", 0.1667, 0.8333, 0.0625], ["N", 0.0, 0.0, 0.0625], ["N", 0.1667, 0.3333, 0.0625], ["N", 0.3333, 0.6667, 0.0625], ["N", 0.3333, 0.1667, 0.0625], ["N", 0.5, 0.5, 0.0625], ["N", 0.6667, 0.8333, 0.0625], ["N", 0.5, 0.0, 0.0625], ["N", 0.6667, 0.3333, 0.0625], ["N", 0.8333, 0.6667, 0.0625], ["N", 0.8333, 0.1667, 0.0625], ["Ga", 0.0, 0.5, 0.1003], ["Ga", 0.1667, 0.8333, 0.1003], ["Ga", 0.0, 0.0, 0.1003], ["Ga", 0.1667, 0.3333, 0.1003], ["Ga", 0.3333, 0.6667, 0.1003], ["Ga", 0.3333, 0.1667, 0.1003], ["Ga", 0.5, 0.5, 0.1003], ["Ga", 0.6667, 0.8333, 0.1003], ["Ga", 0.5, 0.0, 0.1003], ["Ga", 0.6667, 0.3333, 0.1003], ["Ga", 0.8333, 0.6667, 0.1003], ["Ga", 0.8333, 0.1667, 0.1003], ["N", 0.1667, 0.6667, 0.1127], ["N", 0.3333, 1.0, 0.1127], ["N", 0.1667, 0.1667, 0.1127], ["N", 0.3333, 0.5, 0.1127], ["N", 0.5, 0.8333, 0.1127], ["N", 0.5, 0.3333, 0.1127], ["N", 0.6667, 0.6667, 0.1127], ["N", 0.8333, 1.0, 0.1127], ["N", 0.6667, 0.1667, 0.1127], ["N", 0.8333, 0.5, 0.1127], ["N", 0.0, 0.8333, 0.1127], ["N", 1.0, 0.3333, 0.1127], ["Ga", 0.1667, 0.6667, 0.1504], ["Ga", 0.3333, 1.0, 0.1504], ["Ga", 0.1667, 0.1667, 0.1504], ["Ga", 0.3333, 0.5, 0.1504], ["Ga", 0.5, 0.8333, 0.1504], ["Ga", 0.5, 0.3333, 0.1504], ["Ga", 0.6667, 0.6667, 0.1504], ["Ga", 0.8333, 1.0, 0.1504], ["Ga", 0.6667, 0.1667, 0.1504], ["Ga", 0.8333, 0.5, 0.1504], ["Ga", 0.0, 0.8333, 0.1504], ["Ga", 1.0, 0.3333, 0.1504], ["N", 0.0, 0.5, 0.1628], ["N", 0.1667, 0.8333, 0.1628], ["N", 0.0, 0.0, 0.1628], ["N", 0.1667, 0.3333, 0.1628], ["N", 0.3333, 0.6667, 0.1628], ["N", 0.3333, 0.1667, 0.1628], ["N", 0.5, 0.5, 0.1628], ["N", 0.6667, 0.8333, 0.1628], ["N", 0.5, 0.0, 0.1628], ["N", 0.6667, 0.3333, 0.1628], ["N", 0.8333, 0.6667, 0.1628], ["N", 0.8333, 0.1667, 0.1628], ["Ga", 0.0, 0.5, 0.2006], ["Ga", 0.1667, 0.8333, 0.2006], ["Ga", 0.0, 0.0, 0.2006], ["Ga", 0.1667, 0.3333, 0.2006], ["Ga", 0.3333, 0.6667, 0.2006], ["Ga", 0.3333, 0.1667, 0.2006], ["Ga", 0.5, 0.5, 0.2006], ["Ga", 0.6667, 0.8333, 0.2006], ["Ga", 0.5, 0.0, 0.2006], ["Ga", 0.6667, 0.3333, 0.2006], ["Ga", 0.8333, 0.6667, 0.2006], ["Ga", 0.8333, 0.1667, 0.2006], ["N", 0.1667, 0.6667, 0.2129], ["N", 0.3333, 1.0, 0.2129], ["N", 0.1667, 0.1667, 0.2129], ["N", 0.3333, 0.5, 0.2129], ["N", 0.5, 0.8333, 0.2129], ["N", 0.5, 0.3333, 0.2129], ["N", 0.6667, 0.6667, 0.2129], ["N", 0.8333, 1.0, 0.2129], ["N", 0.6667, 0.1667, 0.2129], ["N", 0.8333, 0.5, 0.2129], ["N", 0.0, 0.8333, 0.2129], ["N", 1.0, 0.3333, 0.2129], ["H", 0.3333, 1.0, 0.2326], ["H", 0.1667, 0.1667, 0.2326], ["H", 0.3333, 0.5, 0.2326], ["H", 0.5, 0.8333, 0.2326], ["H", 0.6667, 0.6667, 0.2326], ["H", 0.6667, 0.1667, 0.2326], ["H", 0.8333, 0.5, 0.2326], ["H", 0.0, 0.8333, 0.2326], ["H", 1.0, 0.3333, 0.2326], ["O", 0.0727, 0.216, 0.7373], ["Ca", 0.8695, 0.0838, 0.7204], ["B", 0.4069, 0.0419, 0.9075], ["Ca", 0.9816, 0.7779, 0.7117], ["Ca", 0.9017, 0.9205, 0.6534], ["O", 0.1284, 0.7136, 0.6196], ["Ca", 0.0239, 0.8316, 0.6018], ["O", 0.4332, 0.2973, 0.7907], ["O", 0.9073, 0.6294, 0.7498], ["O", 0.6637, 0.3228, 0.9641], ["O", 0.524, 0.9905, 0.965], ["O", 0.1215, 0.9957, 0.6399], ["B", 0.3171, 0.9764, 0.7452], ["Ca", 0.5443, 0.3601, 0.9323], ["O", 0.702, 0.6288, 0.7973], ["O", 0.1195, 0.5485, 0.8583], ["Ca", 0.9049, 0.729, 0.831], ["O", 0.0644, 0.5647, 0.9198], ["Ca", 0.6824, 0.1759, 0.6005], ["O", 0.1057, 0.715, 0.6881], ["Ca", 0.32, 0.5209, 0.8731], ["Ca", 0.3522, 0.8234, 0.9411], ["O", 0.4262, 0.7466, 0.8514], ["O", 0.8775, 0.7158, 0.9036], ["Ca", 0.6272, 0.2292, 0.8784], ["O", 0.1926, 0.8394, 0.9646], ["Ca", 0.0994, 0.7677, 0.7772], ["O", 0.8727, 0.2231, 0.5772], ["O", 0.2103, 0.302, 0.578], ["O", 0.794, 0.037, 0.6317], ["Ca", 0.1942, 0.8425, 0.6531], ["O", 0.3121, 0.0799, 0.7586], ["Ca", 0.2064, 0.4309, 0.7543], ["Ca", 0.8789, 0.4758, 0.9466], ["O", 0.4613, 0.4713, 0.8505], ["Ca", 0.3302, 0.517, 0.6029], ["O", 0.0269, 0.8936, 0.8003], ["O", 0.7728, 0.7271, 0.6273], ["Ca", 0.3384, 0.827, 0.5991], ["O", 0.5161, 0.5206, 0.5791], ["O", 0.301, 0.4589, 0.6494], ["Ca", 0.645, 0.783, 0.7085], ["O", 0.8094, 0.5359, 0.709], ["O", 0.9882, 0.9927, 0.9617], ["O", 0.047, 0.8022, 0.8691], ["O", 0.2551, 0.6218, 0.5761], ["Ca", 0.6578, 0.5741, 0.8756], ["Ca", 0.4105, 0.2877, 0.5896], ["O", 0.6746, 0.4308, 0.747], ["O", 0.5421, 0.5832, 0.6871], ["O", 0.5225, 0.0272, 0.9078], ["O", 0.1499, 0.4001, 0.9132], ["O", 0.0865, 0.386, 0.6712], ["O", 0.5432, 0.9739, 0.5773], ["O", 0.0062, 0.5791, 0.8046], ["Ca", 0.3075, 0.4793, 0.6949], ["O", 0.3012, 0.6435, 0.9088], ["Ca", 0.6741, 0.9164, 0.8544], ["O", 0.698, 0.8766, 0.7488], ["O", 0.4906, 0.364, 0.6277], ["O", 0.4901, 0.735, 0.6209], ["O", 0.7562, 0.4511, 0.8539], ["Ca", 0.2324, 0.0554, 0.875], ["O", 0.0253, 0.9632, 0.8977], ["O", 0.7431, 0.3711, 0.9123], ["O", 0.199, 0.5544, 0.7222], ["Ca", 0.5441, 0.6595, 0.8232], ["Ca", 0.2664, 0.7651, 0.8761], ["Ca", 0.7078, 0.6897, 0.9381], ["Ca", 0.5435, 0.5797, 0.645], ["O", 0.3725, 0.5983, 0.786], ["O", 0.5101, 0.8643, 0.6918], ["Ca", 0.0526, 0.8605, 0.9387], ["Ca", 0.5497, 0.087, 0.6974], ["Ca", 0.2395, 0.6549, 0.8181], ["O", 0.0904, 0.3714, 0.6251], ["O", 0.5405, 0.5174, 0.9637], ["O", 0.2144, 0.9122, 0.5757], ["O", 0.8627, 0.6636, 0.962], ["O", 0.412, 0.1965, 0.6952], ["O", 0.744, 0.763, 0.8505], ["O", 0.395, 0.1129, 0.8427], ["O", 0.8779, 0.9052, 0.6969], ["O", 0.8726, 0.217, 0.9624], ["O", 0.9332, 0.9584, 0.5785], ["Ca", 0.7977, 0.499, 0.7865], ["O", 0.193, 0.8681, 0.7362], ["Ca", 0.2478, 0.1815, 0.7277], ["Ca", 0.0054, 0.1654, 0.6008], ["O", 0.3833, 0.4127, 0.7326], ["Ca", 0.7003, 0.8377, 0.6009], ["B", 0.7986, 0.5316, 0.7352], ["O", 0.8129, 0.3723, 0.6244], ["Ca", 0.2644, 0.0595, 0.803], ["O", 0.4326, 0.0083, 0.6457], ["B", 0.9773, 0.829, 0.8892], ["Ca", 0.5589, 0.9052, 0.6498], ["Ca", 0.3586, 0.5079, 0.9404], ["Ca", 0.2975, 0.7738, 0.7116], ["O", 0.358, 0.6648, 0.9655], ["Ca", 0.4971, 0.8344, 0.7728], ["O", 0.2746, 0.9256, 0.907], ["O", 0.64, 0.8989, 0.8081], ["Ca", 0.997, 0.4839, 0.6992], ["O", 0.6838, 0.269, 0.8012], ["Ca", 0.7152, 0.4981, 0.6078], ["Ca", 0.5337, 0.3425, 0.8286], ["O", 0.4452, 0.9862, 0.74], ["Ca", 0.867, 0.3557, 0.8315], ["Ca", 0.935, 0.543, 0.8841], ["Ca", 0.8659, 0.2531, 0.653], ["B", 0.1604, 0.4068, 0.6485], ["Ca", 0.8061, 0.867, 0.7856], ["O", 0.6154, 0.3049, 0.5772], ["Ca", 0.0131, 0.5066, 0.6026], ["Ca", 0.0365, 0.1952, 0.9404], ["O", 0.888, 0.6286, 0.5774], ["O", 0.722, 0.1425, 0.8518], ["Ca", 0.5496, 0.0446, 0.821], ["O", 0.3285, 0.8775, 0.7966], ["O", 0.4188, 0.1725, 0.9046], ["O", 0.5402, 0.5424, 0.9121], ["Ca", 0.5061, 0.4974, 0.7706], ["Ca", 0.361, 0.1703, 0.652], ["B", 0.1652, 0.532, 0.9138], ["Ca", 0.6738, 0.1541, 0.9407], ["Ca", 0.5443, 0.2152, 0.7664], ["O", 0.2111, 0.322, 0.965], ["O", 0.7844, 0.2074, 0.6952], ["Ca", 0.5623, 0.4184, 0.7063]]}, "structure_after_r2scan": {"lattice_angstrom": [[9.567, 5.524, 0.0], [-9.567, 5.524, 0.0], [0.0, 0.0, 51.791]], "sites_fractional": [["Ga", 0.9995, 0.5006, 0.536], ["Ga", 0.1683, 0.8451, 0.5433], ["Ga", 0.9862, 0.9913, 0.5446], ["Ga", 0.1722, 0.3304, 0.5442], ["Ga", 0.3179, 0.6588, 0.5434], ["Ga", 0.3275, 0.157, 0.5347], ["Ga", 0.499, 0.5071, 0.5439], ["Ga", 0.6657, 0.8337, 0.5351], ["Ga", 0.5071, 0.9965, 0.544], ["Ga", 0.655, 0.3265, 0.5435], ["Ga", 0.8399, 0.6608, 0.5447], ["Ga", 0.835, 0.1762, 0.5437], ["N", 0.1613, 0.674, 0.5287], ["N", 0.3428, 0.9986, 0.5282], ["N", 0.1576, 0.1567, 0.5297], ["N", 0.331, 0.4999, 0.5298], ["N", 0.4919, 0.8233, 0.5294], ["N", 0.4921, 0.3346, 0.5294], ["N", 0.6726, 0.667, 0.5305], ["N", 0.8298, 0.0061, 0.5291], ["N", 0.6658, 0.1668, 0.5298], ["N", 0.8256, 0.4904, 0.5293], ["N", 0.9958, 0.8324, 0.53], ["N", 0.0081, 0.3361, 0.5295], ["Ga", 0.1674, 0.6693, 0.4913], ["Ga", 0.3349, 0.9978, 0.491], ["Ga", 0.1633, 0.1654, 0.4917], ["Ga", 0.3329, 0.4999, 0.4926], ["Ga", 0.4968, 0.8321, 0.4915], ["Ga", 0.5007, 0.3352, 0.4916], ["Ga", 0.6678, 0.6648, 0.4919], ["Ga", 0.835, 0.003, 0.4914], ["Ga", 0.6665, 0.1666, 0.4926], ["Ga", 0.8308, 0.4988, 0.4916], ["Ga", 0.9994, 0.8333, 0.4927], ["Ga", 0.0013, 0.3323, 0.4917], ["N", 0.0, 0.5, 0.4792], ["N", 0.1667, 0.8333, 0.4792], ["N", 0.0, 0.0, 0.4792], ["N", 0.1667, 0.3333, 0.4792], ["N", 0.3333, 0.6667, 0.4792], ["N", 0.3333, 0.1667, 0.4792], ["N", 0.5, 0.5, 0.4792], ["N", 0.6667, 0.8333, 0.4792], ["N", 0.5, 0.0, 0.4792], ["N", 0.6667, 0.3333, 0.4792], ["N", 0.8333, 0.6667, 0.4792], ["N", 0.8333, 0.1667, 0.4792], ["Ga", 0.0, 0.5, 0.4415], ["Ga", 0.1667, 0.8333, 0.4415], ["Ga", 0.0, 0.0, 0.4415], ["Ga", 0.1667, 0.3333, 0.4415], ["Ga", 0.3333, 0.6667, 0.4415], ["Ga", 0.3333, 0.1667, 0.4415], ["Ga", 0.5, 0.5, 0.4415], ["Ga", 0.6667, 0.8333, 0.4415], ["Ga", 0.5, 0.0, 0.4415], ["Ga", 0.6667, 0.3333, 0.4415], ["Ga", 0.8333, 0.6667, 0.4415], ["Ga", 0.8333, 0.1667, 0.4415], ["N", 0.1667, 0.6667, 0.4291], ["N", 0.3333, 1.0, 0.4291], ["N", 0.1667, 0.1667, 0.4291], ["N", 0.3333, 0.5, 0.4291], ["N", 0.5, 0.8333, 0.4291], ["N", 0.5, 0.3333, 0.4291], ["N", 0.6667, 0.6667, 0.4291], ["N", 0.8333, 1.0, 0.4291], ["N", 0.6667, 0.1667, 0.4291], ["N", 0.8333, 0.5, 0.4291], ["N", 0.0, 0.8333, 0.4291], ["N", 1.0, 0.3333, 0.4291], ["Ga", 0.1667, 0.6667, 0.3913], ["Ga", 0.3333, 1.0, 0.3913], ["Ga", 0.1667, 0.1667, 0.3913], ["Ga", 0.3333, 0.5, 0.3913], ["Ga", 0.5, 0.8333, 0.3913], ["Ga", 0.5, 0.3333, 0.3913], ["Ga", 0.6667, 0.6667, 0.3913], ["Ga", 0.8333, 1.0, 0.3913], ["Ga", 0.6667, 0.1667, 0.3913], ["Ga", 0.8333, 0.5, 0.3913], ["Ga", 0.0, 0.8333, 0.3913], ["Ga", 1.0, 0.3333, 0.3913], ["N", 0.0, 0.5, 0.3789], ["N", 0.1667, 0.8333, 0.3789], ["N", 0.0, 0.0, 0.3789], ["N", 0.1667, 0.3333, 0.3789], ["N", 0.3333, 0.6667, 0.3789], ["N", 0.3333, 0.1667, 0.3789], ["N", 0.5, 0.5, 0.3789], ["N", 0.6667, 0.8333, 0.3789], ["N", 0.5, 0.0, 0.3789], ["N", 0.6667, 0.3333, 0.3789], ["N", 0.8333, 0.6667, 0.3789], ["N", 0.8333, 0.1667, 0.3789], ["Ga", 0.0, 0.5, 0.3412], ["Ga", 0.1667, 0.8333, 0.3412], ["Ga", 0.0, 0.0, 0.3412], ["Ga", 0.1667, 0.3333, 0.3412], ["Ga", 0.3333, 0.6667, 0.3412], ["Ga", 0.3333, 0.1667, 0.3412], ["Ga", 0.5, 0.5, 0.3412], ["Ga", 0.6667, 0.8333, 0.3412], ["Ga", 0.5, 0.0, 0.3412], ["Ga", 0.6667, 0.3333, 0.3412], ["Ga", 0.8333, 0.6667, 0.3412], ["Ga", 0.8333, 0.1667, 0.3412], ["N", 0.1667, 0.6667, 0.3288], ["N", 0.3333, 1.0, 0.3288], ["N", 0.1667, 0.1667, 0.3288], ["N", 0.3333, 0.5, 0.3288], ["N", 0.5, 0.8333, 0.3288], ["N", 0.5, 0.3333, 0.3288], ["N", 0.6667, 0.6667, 0.3288], ["N", 0.8333, 1.0, 0.3288], ["N", 0.6667, 0.1667, 0.3288], ["N", 0.8333, 0.5, 0.3288], ["N", 0.0, 0.8333, 0.3288], ["N", 1.0, 0.3333, 0.3288], ["H", 0.3333, 1.0, 0.3091], ["H", 0.1667, 0.1667, 0.3091], ["H", 0.3333, 0.5, 0.3091], ["H", 0.5, 0.8333, 0.3091], ["H", 0.6667, 0.6667, 0.3091], ["H", 0.6667, 0.1667, 0.3091], ["H", 0.8333, 0.5, 0.3091], ["H", 0.0, 0.8333, 0.3091], ["H", 1.0, 0.3333, 0.3091], ["Ga", 0.0059, 0.5007, 0.0077], ["Ga", 0.1716, 0.838, 0.9989], ["Ga", 0.9969, 0.9952, 0.9967], ["Ga", 0.1771, 0.3329, 0.9975], ["Ga", 0.3345, 0.6638, 0.9988], ["Ga", 0.3334, 0.165, 0.0059], ["Ga", 0.5033, 0.5037, 0.9987], ["Ga", 0.6686, 0.8357, 0.0064], ["Ga", 0.5067, 0.9986, 0.9986], ["Ga", 0.6631, 0.3277, 0.9993], ["Ga", 0.8417, 0.6674, 0.9971], ["Ga", 0.8372, 0.1741, 0.9968], ["N", 0.1707, 0.6708, 0.0129], ["N", 0.3415, 0.0019, 0.0128], ["N", 0.1634, 0.1604, 0.0121], ["N", 0.3365, 0.4994, 0.0125], ["N", 0.4991, 0.8298, 0.0133], ["N", 0.5006, 0.3351, 0.0125], ["N", 0.6756, 0.6698, 0.0119], ["N", 0.836, 0.0062, 0.0115], ["N", 0.6711, 0.1668, 0.0123], ["N", 0.8341, 0.4976, 0.0119], ["N", 0.0021, 0.8336, 0.0117], ["N", 0.0083, 0.3333, 0.012], ["Ga", 0.1695, 0.6696, 0.0506], ["Ga", 0.3347, 0.9991, 0.0504], ["Ga", 0.1644, 0.1656, 0.05], ["Ga", 0.3334, 0.4997, 0.0494], ["Ga", 0.4983, 0.8329, 0.0506], ["Ga", 0.5011, 0.3349, 0.0504], ["Ga", 0.668, 0.6656, 0.05], ["Ga", 0.8358, 0.0031, 0.0498], ["Ga", 0.6674, 0.1663, 0.0494], ["Ga", 0.8314, 0.5001, 0.0502], ["Ga", 1.0, 0.8336, 0.049], ["Ga", 0.0011, 0.3306, 0.0501], ["N", 0.0, 0.5, 0.0625], ["N", 0.1667, 0.8333, 0.0625], ["N", 0.0, 0.0, 0.0625], ["N", 0.1667, 0.3333, 0.0625], ["N", 0.3333, 0.6667, 0.0625], ["N", 0.3333, 0.1667, 0.0625], ["N", 0.5, 0.5, 0.0625], ["N", 0.6667, 0.8333, 0.0625], ["N", 0.5, 0.0, 0.0625], ["N", 0.6667, 0.3333, 0.0625], ["N", 0.8333, 0.6667, 0.0625], ["N", 0.8333, 0.1667, 0.0625], ["Ga", 0.0, 0.5, 0.1003], ["Ga", 0.1667, 0.8333, 0.1003], ["Ga", 0.0, 0.0, 0.1003], ["Ga", 0.1667, 0.3333, 0.1003], ["Ga", 0.3333, 0.6667, 0.1003], ["Ga", 0.3333, 0.1667, 0.1003], ["Ga", 0.5, 0.5, 0.1003], ["Ga", 0.6667, 0.8333, 0.1003], ["Ga", 0.5, 0.0, 0.1003], ["Ga", 0.6667, 0.3333, 0.1003], ["Ga", 0.8333, 0.6667, 0.1003], ["Ga", 0.8333, 0.1667, 0.1003], ["N", 0.1667, 0.6667, 0.1127], ["N", 0.3333, 1.0, 0.1127], ["N", 0.1667, 0.1667, 0.1127], ["N", 0.3333, 0.5, 0.1127], ["N", 0.5, 0.8333, 0.1127], ["N", 0.5, 0.3333, 0.1127], ["N", 0.6667, 0.6667, 0.1127], ["N", 0.8333, 1.0, 0.1127], ["N", 0.6667, 0.1667, 0.1127], ["N", 0.8333, 0.5, 0.1127], ["N", 0.0, 0.8333, 0.1127], ["N", 1.0, 0.3333, 0.1127], ["Ga", 0.1667, 0.6667, 0.1504], ["Ga", 0.3333, 1.0, 0.1504], ["Ga", 0.1667, 0.1667, 0.1504], ["Ga", 0.3333, 0.5, 0.1504], ["Ga", 0.5, 0.8333, 0.1504], ["Ga", 0.5, 0.3333, 0.1504], ["Ga", 0.6667, 0.6667, 0.1504], ["Ga", 0.8333, 1.0, 0.1504], ["Ga", 0.6667, 0.1667, 0.1504], ["Ga", 0.8333, 0.5, 0.1504], ["Ga", 0.0, 0.8333, 0.1504], ["Ga", 1.0, 0.3333, 0.1504], ["N", 0.0, 0.5, 0.1628], ["N", 0.1667, 0.8333, 0.1628], ["N", 0.0, 0.0, 0.1628], ["N", 0.1667, 0.3333, 0.1628], ["N", 0.3333, 0.6667, 0.1628], ["N", 0.3333, 0.1667, 0.1628], ["N", 0.5, 0.5, 0.1628], ["N", 0.6667, 0.8333, 0.1628], ["N", 0.5, 0.0, 0.1628], ["N", 0.6667, 0.3333, 0.1628], ["N", 0.8333, 0.6667, 0.1628], ["N", 0.8333, 0.1667, 0.1628], ["Ga", 0.0, 0.5, 0.2006], ["Ga", 0.1667, 0.8333, 0.2006], ["Ga", 0.0, 0.0, 0.2006], ["Ga", 0.1667, 0.3333, 0.2006], ["Ga", 0.3333, 0.6667, 0.2006], ["Ga", 0.3333, 0.1667, 0.2006], ["Ga", 0.5, 0.5, 0.2006], ["Ga", 0.6667, 0.8333, 0.2006], ["Ga", 0.5, 0.0, 0.2006], ["Ga", 0.6667, 0.3333, 0.2006], ["Ga", 0.8333, 0.6667, 0.2006], ["Ga", 0.8333, 0.1667, 0.2006], ["N", 0.1667, 0.6667, 0.2129], ["N", 0.3333, 1.0, 0.2129], ["N", 0.1667, 0.1667, 0.2129], ["N", 0.3333, 0.5, 0.2129], ["N", 0.5, 0.8333, 0.2129], ["N", 0.5, 0.3333, 0.2129], ["N", 0.6667, 0.6667, 0.2129], ["N", 0.8333, 1.0, 0.2129], ["N", 0.6667, 0.1667, 0.2129], ["N", 0.8333, 0.5, 0.2129], ["N", 0.0, 0.8333, 0.2129], ["N", 1.0, 0.3333, 0.2129], ["H", 0.3333, 1.0, 0.2326], ["H", 0.1667, 0.1667, 0.2326], ["H", 0.3333, 0.5, 0.2326], ["H", 0.5, 0.8333, 0.2326], ["H", 0.6667, 0.6667, 0.2326], ["H", 0.6667, 0.1667, 0.2326], ["H", 0.8333, 0.5, 0.2326], ["H", 0.0, 0.8333, 0.2326], ["H", 1.0, 0.3333, 0.2326], ["O", 0.0392, 0.2356, 0.7389], ["Ca", 0.8396, 0.1051, 0.7216], ["B", 0.381, 0.0572, 0.9091], ["Ca", 0.9453, 0.7959, 0.7118], ["Ca", 0.8747, 0.9285, 0.6534], ["O", 0.1076, 0.7215, 0.6192], ["Ca", 0.004, 0.8385, 0.6011], ["O", 0.3873, 0.326, 0.7919], ["O", 0.8653, 0.6572, 0.7505], ["O", 0.6525, 0.3198, 0.9648], ["O", 0.5278, 0.9799, 0.965], ["O", 0.0943, 0.0096, 0.6384], ["B", 0.2778, 0.0012, 0.7463], ["Ca", 0.5389, 0.3745, 0.9343], ["O", 0.654, 0.657, 0.7973], ["O", 0.0604, 0.5578, 0.8588], ["Ca", 0.8728, 0.7687, 0.8324], ["O", 0.0525, 0.6146, 0.9193], ["Ca", 0.6694, 0.1779, 0.6007], ["O", 0.0719, 0.7382, 0.6877], ["Ca", 0.2581, 0.5351, 0.8689], ["Ca", 0.3416, 0.8329, 0.9405], ["O", 0.3673, 0.7619, 0.8505], ["O", 0.8529, 0.7469, 0.9044], ["Ca", 0.5959, 0.2518, 0.8797], ["O", 0.1969, 0.8667, 0.9652], ["Ca", 0.0536, 0.8012, 0.7775], ["O", 0.8625, 0.2283, 0.5772], ["O", 0.1985, 0.3044, 0.5782], ["O", 0.7661, 0.0454, 0.6316], ["Ca", 0.1669, 0.8549, 0.652], ["O", 0.2695, 0.1052, 0.759], ["Ca", 0.1676, 0.4519, 0.7533], ["Ca", 0.8789, 0.4629, 0.9469], ["O", 0.4169, 0.4999, 0.851], ["Ca", 0.3157, 0.5191, 0.6032], ["O", 0.9825, 0.9267, 0.8007], ["O", 0.7517, 0.7366, 0.6268], ["Ca", 0.3229, 0.8385, 0.6], ["O", 0.5044, 0.5213, 0.5788], ["O", 0.2799, 0.4713, 0.65], ["Ca", 0.6129, 0.8113, 0.7089], ["O", 0.7763, 0.5495, 0.7099], ["O", 0.9647, 0.9802, 0.9623], ["O", 0.0196, 0.8448, 0.87], ["O", 0.249, 0.6298, 0.5761], ["Ca", 0.6139, 0.6045, 0.8754], ["Ca", 0.3952, 0.2869, 0.5899], ["O", 0.6347, 0.4558, 0.7477], ["O", 0.5188, 0.6121, 0.6877], ["O", 0.4958, 0.0406, 0.9093], ["O", 0.0988, 0.4184, 0.9194], ["O", 0.0646, 0.4137, 0.6704], ["O", 0.5374, 0.9708, 0.5776], ["O", 0.9609, 0.6194, 0.8068], ["Ca", 0.2833, 0.5142, 0.6943], ["O", 0.2748, 0.649, 0.9076], ["Ca", 0.6285, 0.9437, 0.8533], ["O", 0.6596, 0.9081, 0.7488], ["O", 0.4678, 0.3762, 0.6276], ["O", 0.4702, 0.7436, 0.6222], ["O", 0.7074, 0.4721, 0.8572], ["Ca", 0.2072, 0.0824, 0.8773], ["O", 0.0042, 0.9971, 0.9018], ["O", 0.7336, 0.376, 0.9137], ["O", 0.1617, 0.576, 0.7214], ["Ca", 0.4976, 0.686, 0.8229], ["Ca", 0.2116, 0.7736, 0.8777], ["Ca", 0.7013, 0.6995, 0.9401], ["Ca", 0.5253, 0.5943, 0.6457], ["O", 0.3293, 0.6268, 0.7856], ["O", 0.4705, 0.8879, 0.6921], ["Ca", 0.0405, 0.8537, 0.9387], ["Ca", 0.5295, 0.112, 0.702], ["Ca", 0.1965, 0.6893, 0.817], ["O", 0.0711, 0.3762, 0.6249], ["O", 0.526, 0.5269, 0.9647], ["O", 0.2021, 0.9237, 0.5751], ["O", 0.8565, 0.6545, 0.9621], ["O", 0.3885, 0.2126, 0.6948], ["O", 0.703, 0.7953, 0.8509], ["O", 0.3553, 0.1418, 0.8435], ["O", 0.8464, 0.9263, 0.6972], ["O", 0.8627, 0.2184, 0.9624], ["O", 0.9213, 0.9654, 0.5779], ["Ca", 0.7543, 0.5314, 0.7875], ["O", 0.1548, 0.8921, 0.7369], ["Ca", 0.2092, 0.2018, 0.7267], ["Ca", 0.9955, 0.1707, 0.6014], ["O", 0.346, 0.4336, 0.7316], ["Ca", 0.6754, 0.8532, 0.6015], ["B", 0.7611, 0.5533, 0.736], ["O", 0.7906, 0.3771, 0.6245], ["Ca", 0.2188, 0.0914, 0.8034], ["O", 0.3976, 0.0106, 0.6383], ["B", 0.9525, 0.8653, 0.8913], ["Ca", 0.5272, 0.919, 0.6503], ["Ca", 0.3367, 0.5096, 0.9393], ["Ca", 0.258, 0.7978, 0.7124], ["O", 0.3199, 0.658, 0.9647], ["Ca", 0.4564, 0.8648, 0.7727], ["O", 0.2484, 0.9417, 0.9084], ["O", 0.5927, 0.9247, 0.8085], ["Ca", 0.963, 0.5037, 0.6978], ["O", 0.6399, 0.3034, 0.8027], ["Ca", 0.6939, 0.5059, 0.6076], ["Ca", 0.4906, 0.37, 0.8298], ["O", 0.4068, 0.0112, 0.7418], ["Ca", 0.8273, 0.3902, 0.8331], ["Ca", 0.889, 0.5599, 0.8866], ["Ca", 0.8452, 0.2619, 0.6536], ["B", 0.1398, 0.4216, 0.6484], ["Ca", 0.7621, 0.8951, 0.7862], ["O", 0.6007, 0.3039, 0.5771], ["Ca", 0.9918, 0.5121, 0.6034], ["Ca", 0.0193, 0.1831, 0.9394], ["O", 0.8739, 0.6308, 0.5777], ["O", 0.6809, 0.1682, 0.8514], ["Ca", 0.5034, 0.0752, 0.8213], ["O", 0.284, 0.9088, 0.7969], ["O", 0.3951, 0.1889, 0.9067], ["O", 0.5312, 0.553, 0.9147], ["Ca", 0.4625, 0.5241, 0.7706], ["Ca", 0.3398, 0.1803, 0.6512], ["B", 0.1374, 0.5558, 0.9157], ["Ca", 0.6609, 0.1553, 0.9404], ["Ca", 0.4993, 0.2456, 0.768], ["O", 0.2011, 0.3128, 0.9638], ["O", 0.7615, 0.2251, 0.6953], ["Ca", 0.528, 0.4388, 0.7065]]}, "definitions": "The barrier for holes is the channel's valence edge less the insulator's, and that for electrons is the insulator's conduction edge less the channel's. By our own rule, the glass's valence edge passes over one filled level for every 20 anions, which in oxides usually puts it 0.2 to 0.7 eV under the highest, and with nitrogen can put it further. Its conduction edge passes over up to as many empty levels that are spread over fewer than ten atoms.", "run_times": ["r²SCAN and HSE06 on the channel's crystal (4 atoms): 11 s on 16 vCPUs (Intel Xeon).", "melt, quench and vibrations of the glass with PET-MAD, 6 runs (115 atoms): 970 to 2,468 s each on 4 vCPUs (AMD EPYC, Intel Xeon).", "r²SCAN relaxation of the glass in the DFT code, 6 runs (115 atoms): 126 to 881 s each on 16 vCPUs (AMD EPYC).", "levels of the glass in the DFT code, once with HSE06 and twice with dielectric-dependent PBE0, 6 runs (115 atoms): 357 to 658 s each on 16 vCPUs (AMD EPYC, Intel Xeon).", "melt and quench of the insulator on the channel with PET-MAD, 10 runs (298 atoms): 792 to 4,414 s each on 16 vCPUs (AMD EPYC, Intel Xeon).", "r²SCAN relaxation of the stack in the DFT code, 10 runs (388 atoms): 609 to 1,426 s each on 16 vCPUs (AMD EPYC, Intel Xeon)."]}